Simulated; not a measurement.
{"formula": "Ag8In", "space_group": "I4/mmm", "property": "Bader charges", "method": {"name": "r²SCAN, with Bader's analysis of the density", "program": "our DFT code", "known_error": "In our tests on over 100 crystals, our DFT code's and VASP's mean charges of an element differed by 0.01 e in the median, and by about 0.3 e at most, in perchlorates, where our DFT code's match a calculation with all the electrons."}, "notes": ["A Bader charge is not an oxidation state: in a salt it's usually smaller, and in an alloy it also counts how the atoms share the space.", "Our own script averages the atoms' charges, and gives any maximum of the density on a bond between two like atoms of a non-metal or metalloid to those atoms.", "Electrons between the atoms, as in an electride, count as an atom's unless the density has a maximum there."], "values": {"mean_charges_e": {"Ag": -0.06, "In": 0.46}, "mean_basin_volumes_Å3": {"Ag": 17.7, "In": 18.1}}, "structure": {"cell": {"a": 8.74, "c": 4.187}, "sites": [["Ag", "8h", 0.3315, 0.3315, 0], ["Ag", "8i", 0.3354, 0, 0], ["In", "2a", 0, 0, 0]], "relaxed_in": "r²SCAN", "starting_structure": "a calculated one from the Alexandria database"}, "ground_state": {"method": "r²SCAN", "program": "our DFT code", "energy_above_hull_meV_per_atom": 7, "magnetic_order": "none"}, "run_times": {"this_property": ["Our DFT code, r²SCAN single point with Bader charges (9 atoms, 648 k-points): 23 s on 4 vCPUs (AMD EPYC)."]}}